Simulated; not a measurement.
{"property": "capture of carriers at a defect's level", "host": "monoclinic HfO₂", "formula": "HfO2", "space_group": "P2_1/c", "defect": "F on a site of O next to Nb on a site of Hf", "symbol": "F_O–Nb_Hf", "level": "(+2/+1)", "lies_on": "site 2 of O's 2 kinds (3 Hf at a mean 2.08 Å in the crystal)", "method": "Every value is calculated by DFT, and not measured, in our plane-wave PAW DFT code. Each is under its method's name: the screened hybrid HSE06; DD-r²SCAN, which is r²SCAN with a share of 1/ε∞ = 0.22 of unscreened exact exchange; the middle-range hybrid HISS; or plain r²SCAN, whose gap is too narrow. The cell has 144 sites, on r²SCAN's lattice, with one mean-value k-point and smooth cutoffs centred on 510 eV (HSE06 and HISS) and 570 eV (DD-r²SCAN and r²SCAN). Each charge's start came from a search of many sites, shapes and spins in r²SCAN and HSE06, on an earlier build. HSE06 relaxed those starts. To find two states that a downhill path joins, one charge's structure is then given the other charge and relaxed. Each method relaxed both states at those spins, and followed each along the line through the minima, with closed shells kept unpolarised. Lower electronic states were searched for at both minima's structures, and not at the other points. The points take a looser SCF tolerance than the default, which moved a test's energy by under 0.2 meV. Where the carrier leaves its orbital on the defect, the difference of the two curves is extended as a straight line. Levels have Kumagai and Oba's correction (Phys. Rev. B 89, 195205), and count from that method's own band edges. The ions beyond the cell are added, as a second vibration that a point charge displaces, to the relaxation energies, Huang–Rhys factors, light, barriers and cross-sections. Cross-sections follow Alkauskas, Yan and Van de Walle (Phys. Rev. B 90, 075202), on each method's anharmonic curves. All take HSE06's electron–phonon coupling with the bands within 26 meV of the edge, uncorrected for the cell's charge, and a point charge's Sommerfeld factor at HSE06's harmonic mean mass. That analysis is by our own code. There is no spin–orbit coupling, dispersion term, vibrational entropy or narrowing of the gap by vibrations.", "lab_check": {"result": "This kind missed most of the marks that were set before it was compared with measurements. Only its levels passed. The figures are HSE06's, mostly for Si, Ge and GaN, and no gate oxide or silicon nitride was checked.", "levels": "Passed in HSE06 and DD-r²SCAN, and missed in the other two. 55 of 57 were found, and missed by 0.13 eV on average (10% of the gap), and by up to 0.67. DD-r²SCAN's missed by 0.13, HISS's by 0.18 and r²SCAN's by 0.28. Differences within a host missed by 0.14 eV, which is 90% of their mean size, though those over 0.2 eV had the right sign in 93% of pairs. The only three in oxides (Ga₂O₃ and ZnO) were all about 0.4 eV too shallow (34 to 71% of their depth). HSE06's gaps of GaN and AlN are 8% too narrow, and the other hybrids' 5 to 16% too wide. Oxides' gaps may be further off.", "relaxation_energies": "Missed. 20 were too large by 0.17 eV on average (53% of the measured mean), as an offset and not a factor, and the other hybrids' were larger still. In GaN about 0.07 eV of that comes from how the measured ones are defined. Changes within a host were good to 28%, and those over 0.1 eV had the right sign in 96% of pairs. Ten phonon energies were 37% too low, largely as they leave out the ions beyond the cell.", "light": "Missed. All 16 energies were too low, by 0.45 eV on average (17%; DD-r²SCAN's missed by 12% and HISS's by 11%) and by up to 1.3 in ZnO, though changes over 0.2 eV within a host all had the right sign. Ten widths in GaN were within 11% on average, but their order was unreliable.", "cross_sections": "Missed badly. 30 of 44 got a value. The 16 that release under three times their relaxation energy were off by a median factor of 10, and by up to 10⁵. The other 14 were off by a median factor of about 6,000, and by up to 10¹⁰ or more, nearly all too low, as were all 7 at attractive centres.", "barriers": "Missed. The cross-sections' own had a value for only 11, which missed by 0.02 eV on average, or as much as their size. Of the 16 classical barriers on the curves, 8 were under 0.1 eV, and the rest were 0.12 to 2.3 eV. So a high barrier or a small cross-section here doesn't show that the real capture is slow."}, "known_error": "A random sample, of 69 levels of 25 defects, was repeated in HSE06 in a cell about twice as large, at one k-point. In gaps over 2 eV the levels moved by 0.3% of the gap on average, the relaxation energies by 1.5% of their mean and the barriers by 5% of theirs. In narrower gaps those were 1.3%, 7% and 27%, the last mostly in a few cases. Cross-sections typically moved under twofold, but at worst by over 10⁵ (in Ge). By the later, fuller set of those repeats, about one in nine distances between the minima, and one in seven Huang–Rhys factors, moved by 10% or more. Searching 26 crossings in all coordinates changed their barriers by about 20% of their mean, and lowered 5 by over 0.1 eV. In a small cell, VASP's HSE06 repeated 172 sums of the two relaxation energies to 0.3% of their mean in the wider gaps, and to 0.5% in the narrower. In one more it ended in another electronic state, and was 55% higher. A barrier that rests on an extended curve is rough. Searching 61 defects again, with three times the random moves, found a lower state at 7 of their 183 stable charges (4%).", "definitions": "Q is the mass-weighted distance along the straight line from the higher charge's minimum (x = 0) to the lower's (x = 1). A charge's relaxation energy is its energy at the other's structure above its own minimum. Its phonon energy is from the cell's curvature along Q about that minimum, and its Huang–Rhys factor counts the phonons in its relaxation. A barrier on the curves is the least classical energy at which the two states meet, with the carrier at its band's edge. Tunnelling or a crossing off the line can make a real activation energy far lower, and a repulsive centre's field adds to it. Marcus's is (released − λ)²/4λ, for the mean relaxation energy λ, where the two are within twofold. A capture is inverted if it releases more than the final charge's relaxation energy. Light's energies are vertical ones, between the level and that band's edge. They're given where they lie in the gap and both charges keep the carrier on the defect, and don't show that it glows. A width is at half height, for a Gaussian. It takes one vibration along the line for all those in the cell, and so is narrower than they would give wherever soft and stiff ones both take part. A cross-section is for direct capture by many phonons alone, into one final structure, and is the coefficient over √(3kT/m), with the density-of-states mass. It leaves out capture through excited or hydrogen-like states, other vibrations, Auger capture and light, so a real one can be far larger. The carrier is taken to be in its band, though many oxides trap holes by themselves. A host's atom between the sites, with an empty site beside it, has sometimes just swung aside by about 1 Å, with its bonds whole. A small v is a vacancy.", "notes_with_values_in_HSE06_unless_they_name_another_method": ["In this host HSE06 traps a hole with no defect, about 0.11 eV from its band's edge. So a defect binds one only by as much as its level is deeper than that.", "Some of these results are doubtful; see the notes after them."], "band_gap_eV": {"HSE06": 5.72, "DD-r²SCAN": 6.58, "HISS": 6.58, "r²SCAN": 4.59}, "level_above_valence_band_eV": {"HSE06": 3.54, "DD-r²SCAN": 3.88, "HISS": 3.88, "r²SCAN": 2.93}, "distance_between_the_minima_u½Å": {"HSE06": 1.64, "DD-r²SCAN": 1.66, "HISS": 1.65, "r²SCAN": 1.6}, "longest_move_of_an_atom_Å": {"HSE06": 0.11, "DD-r²SCAN": 0.11, "HISS": 0.11, "r²SCAN": 0.1}, "part_of_each_relaxation_energy_from_ions_beyond_the_cell_eV": 0.28, "states": [{"charge": 2, "net_spin_μB": 0, "structure_in_HSE06": "One F lies on a 3-fold site of O, with 2 Hf at 2.13 to 2.18 Å, 1 Nb at 2.31 Å and 5 O at 2.43 to 2.76 Å. One Nb lies on a 7-fold site of Hf, with 6 O at 1.92 to 2.16 Å and 1 F at 2.31 Å. Those two atoms are 2.31 Å apart.", "relaxation_energy_eV": {"HSE06": 1.03, "DD-r²SCAN": 1.07, "HISS": 1.13, "r²SCAN": 0.94}, "phonon_energy_meV": {"HSE06": 49, "DD-r²SCAN": 50, "HISS": 52, "r²SCAN": 48}, "Huang_Rhys_factor": {"HSE06": 19.0, "DD-r²SCAN": 19.0, "HISS": 20.0, "r²SCAN": 17.0}}, {"charge": 1, "net_spin_μB": 1, "structure_in_HSE06": "One F lies on a 3-fold site of O, with 2 Hf at 2.14 to 2.19 Å, 1 Nb at 2.25 Å and 5 O at 2.46 to 2.73 Å. One Nb lies on a 7-fold site of Hf, with 6 O at 1.99 to 2.24 Å and 1 F at 2.25 Å. Those two atoms are 2.25 Å apart.", "relaxation_energy_eV": {"HSE06": 1.03, "DD-r²SCAN": 1.08, "HISS": 1.14, "r²SCAN": 0.92}, "phonon_energy_meV": {"HSE06": 48, "DD-r²SCAN": 49, "HISS": 51, "r²SCAN": 46}, "Huang_Rhys_factor": {"HSE06": 19.0, "DD-r²SCAN": 20.0, "HISS": 20.0, "r²SCAN": 17.0}}], "electron_capture": {"reaction": "F_O–Nb_Hf(+2) + e⁻ → F_O–Nb_Hf(+1)", "centre": "attractive", "energy_released_eV": {"HSE06": 2.18, "DD-r²SCAN": 2.7, "HISS": 2.7, "r²SCAN": 1.66}, "barrier_rests_on_an_extended_curve_in": "HSE06, DD-r²SCAN, HISS and r²SCAN", "Marcus's_barrier_eV": {"HSE06": 0.32, "DD-r²SCAN": 0.61, "HISS": 0.54, "r²SCAN": 0.14}, "emitted_light_eV": {"HSE06": 1.15, "DD-r²SCAN": 1.62, "HISS": 1.56, "r²SCAN": 0.74}, "its_width_at_0_K_eV": {"HSE06": 0.57, "DD-r²SCAN": 0.59, "HISS": 0.61, "r²SCAN": 0.53}, "absorbed_light_that_frees_the_carrier_eV": {"HSE06": 3.21, "DD-r²SCAN": 3.77, "HISS": 3.82, "r²SCAN": 2.6}, "doubts_on_the_cross_section": "An attractive centre often captures much faster through its hydrogen-like states.", "direct_multiphonon_cross_section_at_300_K_cm²": {"HSE06": 3.8e-16, "DD-r²SCAN": 1.7e-18, "HISS": 7.3e-18, "r²SCAN": 1.1e-14}, "its_range_among_the_hybrids_in_decades": 2.3, "in_HSE06": {"coupling_eV_per_u½Å": 0.048, "coupling_taken_at": "F_O–Nb_Hf(+1)", "Sommerfeld_factor_at_300_K": 21.0, "coefficient_at_300_K_cm³_per_s": 3.6e-09, "cross_section_cm²": {"150 K": 3e-16, "450 K": 7.6e-16}, "its_activation_energy_near_300_K_eV": 0.03}}, "hole_capture": {"reaction": "F_O–Nb_Hf(+1) + h⁺ → F_O–Nb_Hf(+2)", "centre": "repulsive", "energy_released_eV": {"HSE06": 3.54, "DD-r²SCAN": 3.88, "HISS": 3.88, "r²SCAN": 2.93}, "Marcus's_barrier_eV": {"HSE06": 1.52, "DD-r²SCAN": 1.83, "HISS": 1.66, "r²SCAN": 1.07}, "emitted_light_eV": {"HSE06": 2.51, "DD-r²SCAN": 2.81, "HISS": 2.75, "r²SCAN": 1.98}, "its_width_at_0_K_eV": {"HSE06": 0.57, "DD-r²SCAN": 0.58, "HISS": 0.6, "r²SCAN": 0.54}, "absorbed_light_that_frees_the_carrier_eV": {"HSE06": 4.57, "DD-r²SCAN": 4.96, "HISS": 5.02, "r²SCAN": 3.85}, "doubts_on_the_cross_section": "In HSE06 the capture releases over three times its relaxation energy, where one vibration gives far too little, and other routes usually take over.", "direct_multiphonon_cross_section_at_300_K_cm²": {"HSE06": "under 1e-24", "DD-r²SCAN": "under 1e-24", "HISS": "under 1e-24", "r²SCAN": "under 1e-24"}, "in_HSE06": {"coupling_eV_per_u½Å": 0.01, "coupling_taken_at": "F_O–Nb_Hf(+2)", "Sommerfeld_factor_at_300_K": 0.0014}}, "agreement_between_methods": {"the_level_lies": {"in the gap's upper half": "HSE06, DD-r²SCAN, HISS and r²SCAN"}, "the_lower_barrier_on_the_curves_is": {"the electron's": "HSE06, DD-r²SCAN, HISS and r²SCAN"}, "the_electron's_capture_is": {"inverted": "HSE06, DD-r²SCAN, HISS and r²SCAN"}, "the_hole's_capture_is": {"inverted": "HSE06, DD-r²SCAN, HISS and r²SCAN"}, "range_of_λ_among_the_hybrids_as_percent_of_its_mean": 9}, "atoms_in_HSE06": {"orbital_that_takes_the_carrier": "By Löwdin's projections at x = 0.5 and one k-point, which can make like atoms differ, it has 73% on Nb1 (mostly d), and 1% on the half of the atoms that is furthest from the defect.", "bonds_and_near_distances_that_change_most_Å_from_+2_to_+1": ["O3–Nb1 1.953 → 2.074", "O3–Hf5 2.330 → 2.231", "Hf3–O1 2.245 → 2.156", "Hf4–O2 2.182 → 2.094", "O6–Nb1 2.160 → 2.237", "O5–Nb1 2.151 → 2.227"], "columns": "atom | place at x = 0, in Å from the defect's middle | move to x = 1, in Å | moments at x = 0 and 1, in μB | Bader charges likewise", "nearest_atoms": ["Nb1 | -0.41 0.36 -1.02 | 0.03 -0.02 0.04 | 0.00 0.77 | 2.95 2.58", "F1 | 0.41 -0.36 1.02 | 0.04 -0.04 -0.04 | 0.00 0.01 | -0.80 -0.81", "O1 | 0.73 -1.10 -1.56 | 0.01 -0.08 -0.05 | 0.00 0.03 | -1.27 -1.32", "O2 | 1.22 1.34 -0.63 | 0.04 0.10 0.04 | 0.00 0.02 | -1.28 -1.32", "O3 | -0.99 1.72 -2.29 | 0.01 0.07 -0.04 | 0.00 0.03 | -1.32 -1.37", "O4 | -1.76 -0.77 0.02 | -0.04 -0.03 0.05 | 0.00 0.01 | -1.35 -1.38", "Hf1 | 2.19 0.79 1.28 | 0.01 0.02 -0.01 | 0.00 0.00 | 2.78 2.78", "O5 | -1.49 -0.69 -2.55 | -0.05 -0.03 0.00 | 0.00 0.02 | -1.37 -1.38", "O6 | -1.40 1.79 0.26 | -0.06 0.06 0.01 | 0.00 0.02 | -1.38 -1.39", "Hf2 | -0.88 -1.96 1.75 | -0.01 0.01 -0.01 | 0.00 0.01 | 2.79 2.79", "O7 | -0.06 -1.18 3.54 | 0.01 0.02 -0.02 | 0.00 0.00 | -1.36 -1.36", "O8 | 0.90 -2.91 1.96 | -0.01 -0.01 0.00 | 0.00 0.00 | -1.36 -1.36", "O9 | 0.91 2.20 1.97 | -0.02 -0.02 0.02 | 0.00 0.00 | -1.35 -1.36", "Hf3 | 0.03 -1.85 -3.55 | 0.00 0.01 0.02 | 0.00 0.01 | 2.78 2.77", "Hf4 | 2.51 2.92 -1.39 | -0.01 0.00 0.01 | 0.00 0.01 | 2.79 2.78", "Hf5 | 0.07 3.36 -3.56 | -0.02 -0.02 0.01 | 0.00 0.01 | 2.77 2.77"]}, "curves_in_HSE06": {"columns": "x | Q in u½Å | the cell's energy in eV above its own minimum, of F_O–Nb_Hf(+2) | of F_O–Nb_Hf(+1). Brackets mark a point that the curve leaves out, as one charge's electrons are changing their state there or before it, and a dash one that wasn't obtained.", "points": ["-1.73 | -2.85 | 2.615 | –", "-1.29 | -2.13 | 1.412 | –", "-0.86 | -1.42 | 0.610 | –", "-0.43 | -0.70 | 0.146 | (1.486)", "0.00 | 0.00 | 0.000 | 0.749", "0.25 | 0.41 | 0.048 | 0.421", "0.50 | 0.82 | 0.191 | 0.187", "0.75 | 1.23 | 0.425 | 0.046", "1.00 | 1.64 | 0.747 | 0.000", "1.43 | 2.36 | 1.508 | 0.138", "1.90 | 3.13 | 2.610 | 0.598", "2.39 | 3.92 | 4.030 | 1.398", "2.89 | 4.76 | 5.831 | 2.599"]}, "host_crystal": {"primitive_cell_Å": ["5.1136 0.0000 -0.0068", "0.0000 5.1816 0.0000", "-0.8647 0.0000 5.2237"], "supercell_matrix": [[-1, 2, -1], [1, 2, 1], [2, -1, -1]], "nearest_image_Å": 12.4, "means_over_directions_in_r²SCAN": {"optical_permittivity": 4.55, "static_permittivity": 17.6, "mean_longitudinal_optical_phonon_meV": 83}, "masses_of_one_band_and_valley_in_HSE06": {"electron": {"density_of_states": 1.6, "harmonic_mean": 1.3}, "hole": {"density_of_states": 3.1, "harmonic_mean": 2.7}}}, "notes_on_the_results": {"notes_with_values_in_HSE06_unless_they_name_another_method": ["This F_O–Nb_Hf(+1) lies 0.14 eV above the lowest that was found at that charge, and so is metastable. The level between the two charges' lowest states is at 3.40 eV from the valence band's edge.", "In the search for starts this pair at +2 lay above its separated parts at every Fermi level, so there it isn't bound, and would last only while they can't move."]}, "run_times": ["HSE06 relaxation and search for lower electronic states in our DFT code, 4 runs (144 atoms): 29 to 92 s each on one H100.", "HSE06 in our DFT code: both charges' relaxations, the points of both curves, and the searches for lower electronic states (144 atoms): 283 s on one H100.", "HSE06 relaxation of the perfect supercell, and band edges in the primitive cell, in our DFT code (144 atoms): 19 s on one H200.", "HSE06 electron–phonon couplings with the band edges in our DFT code (144 atoms): 190 s on one H100.", "DD-r²SCAN in our DFT code: both charges' relaxations, the points of both curves, and the searches for lower electronic states (144 atoms): 370 s on one H100.", "DD-r²SCAN relaxation of the perfect supercell, and band edges in the primitive cell, in our DFT code (144 atoms): 26 s on one H200.", "HISS in our DFT code: both charges' relaxations, the points of both curves, and the searches for lower electronic states (144 atoms): 355 s on one H100.", "HISS relaxation of the perfect supercell, and band edges in the primitive cell, in our DFT code (144 atoms): 49 s on one H200.", "r²SCAN in our DFT code: both charges' relaxations, the points of both curves, and the searches for lower electronic states (144 atoms): 1,172 s on 32 vCPUs (Intel Xeon 6975P-C).", "r²SCAN relaxation of the perfect supercell, and band edges in the primitive cell, in our DFT code (144 atoms): 21 s on 32 vCPUs (AMD EPYC)."]}